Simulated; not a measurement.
{"formula": "BaSrFe4O8", "space_group": "P-31m", "property": "vacancy", "of": {"defect": "Ba vacancy", "charge": 0}, "method": {"name": "r²SCAN+U (U = 2.5 eV on Fe) supercell, relaxed in a fixed cell", "program": "dft", "known_error": ""}, "notes": ["It is in an antiferromagnetic supercell of 112 atoms that repeats every 10.9 Å.", "In the compound the chemical potential of Ba is at most its element's, and wherever it is lower, the vacancy costs less by as much.", "Only the neutral defect was calculated, though in a crystal with a gap a charged one may cost less.", "The remaining notes are on the crystal's structure and ground state.", "In our tests on oxides, the gap in r²SCAN with a U missed measured ones by 0.5 eV on average, and was about as often too wide as too narrow.", "r²SCAN+U can choose the wrong magnetic order, or give one to a crystal that really has none."], "caution": "Some of these results are doubtful; see the notes after them.", "values": {"formation_energy_with_its_atom_put_in_its_element_eV": 9.23, "element_as": "bcc Ba (space group Im-3m)", "change_of_net_moment_muB": 0.0}, "structure": {"cell": {"a": 5.457, "c": 8.084}, "sites": [["Ba", "1a", 0, 0, 0], ["Sr", "1b", 0, 0, 0.5], ["Fe", "4h", "1/3", "2/3", 0.2283], ["O", "2c", "1/3", "2/3", 0], ["O", "6k", 0.3389, 0, 0.2902]], "relaxed_in": "r²SCAN+U (U = 2.5 eV on Fe)", "starting_structure": "a measured one from the Crystallography Open Database"}, "ground_state": {"method": "r²SCAN+U", "program": "dft", "energy_above_hull_meV_per_atom": 0, "magnetic_order": "antiferromagnetic"}, "notes_on_the_results": {"notes": ["Relaxing moves the nearest atoms: 12 O by between 0.21 Å inwards and 0.41 Å outwards. That counts only the distance from the site, and the whole move is up to 0.84 Å. The distances that shorten by 0.4 Å or more, to under 3.6 Å, are 1 O–O from 3.15 to 1.49 Å and 4 Fe–O from 3.65 to 2.95 Å.", "The crystal's gap in r²SCAN+U is 3.66 eV, and the vacancy leaves 2.0 empty states in it, about 2.4 eV above the valence band, and 10.0 empty states in it, about 3.1 eV above the valence band (from 2.9 to 3.3 eV in this cell). Further empty levels lie down to about 0.2 eV under the conduction band.", "If Ba's charge in the crystal is +2, as was assumed, its vacancy leaves two holes. A U can hold them on single atoms, so relaxations were started with them on chosen atoms, and with none chosen. In the lowest, no single atom with a U takes up much of them. Every start ended in that state. No start put a lone hole on a single anion. Other placements may be lower.", "A learned potential (PET-OMat) gave DFT its first guess. It also pushed the atoms around this vacancy to look for other minima, and the lowest that it reached in that way led DFT to the same energy as another starting structure. Two further starting structures for DFT had a new bond between two of the vacancy's anions. One of those gave the lowest form. Also relaxed: the same site from its first guess, 0.20 eV higher (its largest move is O's 0.38 Å); the same site from a starting structure with bonded anions, 1.30 eV higher (its largest move is O's 1.15 Å and its shortest new contact is O–O at 1.49 Å).", "The remaining notes are on the crystal's structure and ground state.", "Learned potentials relaxed some other structures of this formula and put them higher, and DFT didn't calculate them, so one may still be lower."]}, "run_times": {"this_property": ["The learned potential PET-OMat, relaxations of a supercell with a vacancy (111 atoms, 1 defect position): 2.1 min on 16 vCPUs (AMD EPYC).", "r²SCAN+U relaxation in a fixed cell, 13 runs (3 k-points, spin-polarised): from 56 s (111 atoms, 4 steps) to 7.4 min (111 atoms, 15 steps) on 16 vCPUs (Intel Xeon), summing to 43 min.", "r²SCAN+U single point, 2 runs (14 atoms, spin-polarised): 11 s (96 k-points) and 27 s (24 k-points) on 4 vCPUs.", "r²SCAN+U single point (111 atoms, 12 k-points, spin-polarised): 3.7 min on 16 vCPUs (Intel Xeon).", "Together these used 13 vCPU-hours.", "Its runs, timed or not, include those on the perfect crystal, but not any shared ones behind its element's energy."]}}